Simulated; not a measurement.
{"property": "capture of carriers at a defect's level", "host": "monoclinic HfO₂", "formula": "HfO2", "space_group": "P2_1/c", "defect": "La on a site of Hf next to N on a site of O", "symbol": "La_Hf–N_O", "level": "(-1/-2)", "lies_on": "site 1 of O's 2 kinds (4 Hf at a mean 2.20 Å in the crystal)", "series": ["Capture at the levels of La_Hf–N_O in monoclinic HfO₂", "Capture at the (-1/-2) level of La_Hf in monoclinic HfO₂, alone and with a neighbouring defect", "Capture at the (-1/-2) level of N_O in monoclinic HfO₂, alone and with a neighbouring defect"], "method": "Every value is calculated by DFT, and not measured, in our plane-wave PAW DFT code. Each is under its method's name: the screened hybrid HSE06; DD-r²SCAN, which is r²SCAN with a share of 1/ε∞ = 0.22 of unscreened exact exchange; the middle-range hybrid HISS; or plain r²SCAN, whose gap is too narrow. The cell has 144 sites, on r²SCAN's lattice, with one mean-value k-point and smooth cutoffs centred on 510 eV (HSE06 and HISS) and 540 eV (DD-r²SCAN and r²SCAN). Each charge's start came from a search of many sites, shapes and spins in r²SCAN and HSE06, on an earlier build. HSE06 relaxed those starts. To find two states that a downhill path joins, one charge's structure is then given the other charge and relaxed. Each method relaxed both states at those spins, and followed each along the line through the minima, with closed shells kept unpolarised. Lower electronic states were searched for at both minima's structures, and not at the other points. The points take a looser SCF tolerance than the default, which moved a test's energy by under 0.2 meV. Where the carrier leaves its orbital on the defect, the difference of the two curves is extended as a straight line. Levels have Kumagai and Oba's correction (Phys. Rev. B 89, 195205), and count from that method's own band edges. The ions beyond the cell are added, as a second vibration that a point charge displaces, to the relaxation energies, Huang–Rhys factors, light, barriers and cross-sections. Cross-sections follow Alkauskas, Yan and Van de Walle (Phys. Rev. B 90, 075202), on each method's anharmonic curves. All take HSE06's electron–phonon coupling with the bands within 26 meV of the edge, uncorrected for the cell's charge, and a point charge's Sommerfeld factor at HSE06's harmonic mean mass. That analysis is by our own code. There is no spin–orbit coupling, dispersion term, vibrational entropy or narrowing of the gap by vibrations.", "lab_check": {"result": "This kind missed most of the marks that were set before it was compared with measurements. Only its levels passed. The figures are HSE06's, mostly for Si, Ge and GaN, and no gate oxide or silicon nitride was checked.", "levels": "Passed in HSE06 and DD-r²SCAN, and missed in the other two. 55 of 57 were found, and missed by 0.13 eV on average (10% of the gap), and by up to 0.67. DD-r²SCAN's missed by 0.13, HISS's by 0.18 and r²SCAN's by 0.28. Differences within a host missed by 0.14 eV, which is 90% of their mean size, though those over 0.2 eV had the right sign in 93% of pairs. The only three in oxides (Ga₂O₃ and ZnO) were all about 0.4 eV too shallow (34 to 71% of their depth). HSE06's gaps of GaN and AlN are 8% too narrow, and the other hybrids' 5 to 16% too wide. Oxides' gaps may be further off.", "relaxation_energies": "Missed. 20 were too large by 0.17 eV on average (53% of the measured mean), as an offset and not a factor, and the other hybrids' were larger still. In GaN about 0.07 eV of that comes from how the measured ones are defined. Changes within a host were good to 28%, and those over 0.1 eV had the right sign in 96% of pairs. Ten phonon energies were 37% too low, largely as they leave out the ions beyond the cell.", "light": "Missed. All 16 energies were too low, by 0.45 eV on average (17%; DD-r²SCAN's missed by 12% and HISS's by 11%) and by up to 1.3 in ZnO, though changes over 0.2 eV within a host all had the right sign. Ten widths in GaN were within 11% on average, but their order was unreliable.", "cross_sections": "Missed badly. 30 of 44 got a value. The 16 that release under three times their relaxation energy were off by a median factor of 10, and by up to 10⁵. The other 14 were off by a median factor of about 6,000, and by up to 10¹⁰ or more, nearly all too low, as were all 7 at attractive centres.", "barriers": "Missed. The cross-sections' own had a value for only 11, which missed by 0.02 eV on average, or as much as their size. Of the 16 classical barriers on the curves, 8 were under 0.1 eV, and the rest were 0.12 to 2.3 eV. So a high barrier or a small cross-section here doesn't show that the real capture is slow."}, "known_error": "A random sample, of 69 levels of 25 defects, was repeated in HSE06 in a cell about twice as large, at one k-point. In gaps over 2 eV the levels moved by 0.3% of the gap on average, the relaxation energies by 1.5% of their mean and the barriers by 5% of theirs. In narrower gaps those were 1.3%, 7% and 27%, the last mostly in a few cases. Cross-sections typically moved under twofold, but at worst by over 10⁵ (in Ge). By the later, fuller set of those repeats, about one in nine distances between the minima, and one in seven Huang–Rhys factors, moved by 10% or more. Searching 26 crossings in all coordinates changed their barriers by about 20% of their mean, and lowered 5 by over 0.1 eV. In a small cell, VASP's HSE06 repeated 172 sums of the two relaxation energies to 0.3% of their mean in the wider gaps, and to 0.5% in the narrower. In one more it ended in another electronic state, and was 55% higher. A barrier that rests on an extended curve is rough. Searching 61 defects again, with three times the random moves, found a lower state at 7 of their 183 stable charges (4%).", "definitions": "Q is the mass-weighted distance along the straight line from the higher charge's minimum (x = 0) to the lower's (x = 1). A charge's relaxation energy is its energy at the other's structure above its own minimum. Its phonon energy is from the cell's curvature along Q about that minimum, and its Huang–Rhys factor counts the phonons in its relaxation. A barrier on the curves is the least classical energy at which the two states meet, with the carrier at its band's edge. Tunnelling or a crossing off the line can make a real activation energy far lower, and a repulsive centre's field adds to it. Marcus's is (released − λ)²/4λ, for the mean relaxation energy λ, where the two are within twofold. A capture is inverted if it releases more than the final charge's relaxation energy. Light's energies are vertical ones, between the level and that band's edge. They're given where they lie in the gap and both charges keep the carrier on the defect, and don't show that it glows. A width is at half height, for a Gaussian. It takes one vibration along the line for all those in the cell, and so is narrower than they would give wherever soft and stiff ones both take part. A cross-section is for direct capture by many phonons alone, into one final structure, and is the coefficient over √(3kT/m), with the density-of-states mass. It leaves out capture through excited or hydrogen-like states, other vibrations, Auger capture and light, so a real one can be far larger. The carrier is taken to be in its band, though many oxides trap holes by themselves. A host's atom between the sites, with an empty site beside it, has sometimes just swung aside by about 1 Å, with its bonds whole. A small v is a vacancy.", "notes_with_values_in_HSE06_unless_they_name_another_method": ["In this host HSE06 traps a hole with no defect, about 0.11 eV from its band's edge. So a defect binds one only by as much as its level is deeper than that.", "Some of these results are doubtful; see the notes after them."], "band_gap_eV": {"HSE06": 5.72, "DD-r²SCAN": 6.58, "HISS": 6.58, "r²SCAN": 4.59}, "level_above_valence_band_eV": {"HSE06": 2.28, "DD-r²SCAN": 2.83, "HISS": 2.96, "r²SCAN": 1.58}, "distance_between_the_minima_u½Å": {"HSE06": 3.03, "DD-r²SCAN": 3.08, "HISS": 3.1, "r²SCAN": 2.91}, "longest_move_of_an_atom_Å": {"HSE06": 0.13, "DD-r²SCAN": 0.13, "HISS": 0.13, "r²SCAN": 0.12}, "part_of_each_relaxation_energy_from_ions_beyond_the_cell_eV": 0.28, "states": [{"charge": -1, "net_spin_μB": 1, "structure_in_HSE06": "One La lies on a 7-fold site of Hf, with 6 O at 2.23 to 2.44 Å and 1 N at 2.42 Å. One N lies on a 4-fold site of O, with 3 Hf at 2.17 to 2.24 Å, 1 La at 2.42 Å and 6 O at 2.58 to 2.81 Å. Those two atoms are 2.42 Å apart.", "relaxation_energy_eV": {"HSE06": 1.03, "DD-r²SCAN": 1.09, "HISS": 1.14, "r²SCAN": 0.91}, "phonon_energy_meV": {"HSE06": 26, "DD-r²SCAN": 26, "HISS": 27, "r²SCAN": 25}, "Huang_Rhys_factor": {"HSE06": 32.0, "DD-r²SCAN": 34.0, "HISS": 35.0, "r²SCAN": 28.0}}, {"charge": -2, "net_spin_μB": 0, "structure_in_HSE06": "One La lies on a 7-fold site of Hf, with 6 O at 2.26 to 2.43 Å and 1 N at 2.41 Å. One N lies on a 4-fold site of O, with 3 Hf at 2.08 to 2.12 Å, 1 La at 2.41 Å and 1 O at 2.64 Å. Those two atoms are 2.41 Å apart.", "relaxation_energy_eV": {"HSE06": 1.05, "DD-r²SCAN": 1.09, "HISS": 1.13, "r²SCAN": 0.97}, "phonon_energy_meV": {"HSE06": 27, "DD-r²SCAN": 27, "HISS": 28, "r²SCAN": 27}, "Huang_Rhys_factor": {"HSE06": 32.0, "DD-r²SCAN": 33.0, "HISS": 34.0, "r²SCAN": 29.0}}], "electron_capture": {"reaction": "La_Hf–N_O(-1) + e⁻ → La_Hf–N_O(-2)", "centre": "repulsive", "energy_released_eV": {"HSE06": 3.44, "DD-r²SCAN": 3.75, "HISS": 3.62, "r²SCAN": 3.0}, "Marcus's_barrier_eV": {"HSE06": 1.39, "DD-r²SCAN": 1.63, "HISS": 1.35, "r²SCAN": 1.13}, "emitted_light_eV": {"HSE06": 2.39, "DD-r²SCAN": 2.66, "HISS": 2.48, "r²SCAN": 2.04}, "its_width_at_0_K_eV": {"HSE06": 0.49, "DD-r²SCAN": 0.5, "HISS": 0.5, "r²SCAN": 0.48}, "absorbed_light_that_frees_the_carrier_eV": {"HSE06": 4.47, "DD-r²SCAN": 4.85, "HISS": 4.76, "r²SCAN": 3.91}, "doubts_on_the_cross_section": "In HSE06 the capture releases over three times its relaxation energy, where one vibration gives far too little, and other routes usually take over.", "direct_multiphonon_cross_section_at_300_K_cm²": {"HSE06": "under 1e-24", "DD-r²SCAN": "under 1e-24", "HISS": "under 1e-24", "r²SCAN": "under 1e-24"}, "in_HSE06": {"coupling_eV_per_u½Å": 0.012, "coupling_taken_at": "La_Hf–N_O(-2)", "Sommerfeld_factor_at_300_K": 0.009}}, "hole_capture": {"reaction": "La_Hf–N_O(-2) + h⁺ → La_Hf–N_O(-1)", "centre": "attractive", "energy_released_eV": {"HSE06": 2.28, "DD-r²SCAN": 2.83, "HISS": 2.96, "r²SCAN": 1.58}, "barrier_rests_on_an_extended_curve_in": "HSE06", "Marcus's_barrier_eV": {"HSE06": 0.37, "DD-r²SCAN": 0.69, "HISS": 0.73, "r²SCAN": 0.11}, "emitted_light_eV": {"HSE06": 1.25, "DD-r²SCAN": 1.73, "HISS": 1.82, "r²SCAN": 0.67}, "its_width_at_0_K_eV": {"HSE06": 0.48, "DD-r²SCAN": 0.5, "HISS": 0.51, "r²SCAN": 0.46}, "absorbed_light_that_frees_the_carrier_eV": {"HSE06": 3.33, "DD-r²SCAN": 3.92, "HISS": 4.09, "r²SCAN": 2.55}, "doubts_on_the_cross_section": "An attractive centre often captures much faster through its hydrogen-like states.", "direct_multiphonon_cross_section_at_300_K_cm²": {"HSE06": 4.1e-19, "DD-r²SCAN": 3.9e-22, "HISS": 2.3e-22, "r²SCAN": 1.9e-16}, "its_range_among_the_hybrids_in_decades": 3.3, "in_HSE06": {"coupling_eV_per_u½Å": 0.0024, "coupling_taken_at": "La_Hf–N_O(-1)", "Sommerfeld_factor_at_300_K": 30.0, "coefficient_at_300_K_cm³_per_s": 2.7e-12, "cross_section_cm²": {"150 K": 1.3e-19, "450 K": 1.6e-18}, "its_activation_energy_near_300_K_eV": 0.07}}, "agreement_between_methods": {"the_level_lies": {"in the gap's lower half": "HSE06, DD-r²SCAN, HISS and r²SCAN"}, "the_lower_barrier_on_the_curves_is": {"the hole's": "HSE06, DD-r²SCAN, HISS and r²SCAN"}, "the_electron's_capture_is": {"inverted": "HSE06, DD-r²SCAN, HISS and r²SCAN"}, "the_hole's_capture_is": {"inverted": "HSE06, DD-r²SCAN, HISS and r²SCAN"}, "range_of_λ_among_the_hybrids_as_percent_of_its_mean": 9}, "atoms_in_HSE06": {"orbital_that_takes_the_carrier": "By Löwdin's projections at x = 0.5 and one k-point, which can make like atoms differ, it has 61% on N1 (mostly p) and 9% on La1 (mostly d), and 1% on the half of the atoms that is furthest from the defect.", "bonds_and_near_distances_that_change_most_Å_from_-1_to_-2": ["Hf3–N1 2.240 → 2.118", "Hf2–N1 2.221 → 2.103", "Hf1–N1 2.170 → 2.080", "Hf3–O11 2.049 → 2.135", "Hf2–O10 2.066 → 2.141", "Hf1–O9 2.105 → 2.177"], "columns": "atom | place at x = 0, in Å from the defect's middle | move to x = 1, in Å | moments at x = 0 and 1, in μB | Bader charges likewise", "nearest_atoms": ["La1 | 0.64 -0.59 0.84 | -0.01 -0.01 0.03 | 0.09 0.00 | 2.16 2.13", "N1 | -0.64 0.59 -0.84 | 0.04 0.01 0.03 | 0.69 0.00 | -1.33 -1.77", "Hf1 | -1.22 -1.03 -2.17 | 0.03 0.11 0.06 | 0.02 0.00 | 2.72 2.70", "Hf2 | 1.08 1.68 -1.72 | -0.07 -0.05 0.04 | 0.02 0.00 | 2.73 2.70", "O1 | 2.54 -1.67 1.29 | 0.05 0.02 -0.01 | 0.02 0.00 | -1.35 -1.35", "Hf3 | -1.61 2.08 0.52 | 0.05 -0.08 -0.07 | 0.02 0.00 | 2.74 2.72", "O2 | 1.82 1.18 0.15 | 0.04 -0.04 0.01 | 0.01 0.00 | -1.34 -1.34", "O3 | -0.18 -2.17 -0.64 | 0.01 -0.02 0.01 | 0.01 0.00 | -1.40 -1.40", "O4 | 1.41 0.15 2.98 | 0.01 0.01 0.03 | 0.01 0.00 | -1.35 -1.35", "O5 | -1.07 0.67 2.01 | -0.01 0.00 0.04 | 0.01 0.00 | -1.40 -1.40", "O6 | -0.61 -2.21 2.17 | -0.02 -0.01 0.02 | 0.00 0.00 | -1.39 -1.40", "O7 | -0.09 0.60 -3.36 | 0.02 -0.01 -0.04 | 0.03 0.00 | -1.40 -1.40", "O8 | -0.04 3.23 -0.50 | 0.00 0.02 -0.01 | 0.00 0.00 | -1.41 -1.41", "O9 | -1.94 -1.63 -4.06 | 0.01 0.02 0.01 | 0.00 0.00 | -1.36 -1.37", "O10 | 2.83 2.75 -1.47 | -0.02 0.01 0.02 | 0.00 0.00 | -1.36 -1.36", "O11 | -2.79 3.60 1.21 | 0.01 -0.02 0.00 | 0.00 0.00 | -1.36 -1.37"]}, "curves_in_HSE06": {"columns": "x | Q in u½Å | the cell's energy in eV above its own minimum, of La_Hf–N_O(-1) | of La_Hf–N_O(-2). Brackets mark a point that the curve leaves out, as one charge's electrons are changing their state there or before it, and a dash one that wasn't obtained.", "points": ["-1.90 | -5.76 | 2.599 | 5.900", "-1.39 | -4.21 | 1.398 | 4.089", "-0.91 | -2.74 | 0.597 | 2.654", "-0.43 | -1.32 | 0.138 | 1.536", "0.00 | 0.00 | 0.000 | 0.763", "0.25 | 0.76 | 0.046 | 0.435", "0.50 | 1.51 | 0.186 | 0.196", "0.75 | 2.27 | 0.420 | 0.050", "1.00 | 3.03 | 0.747 | 0.000", "1.42 | 4.30 | 1.502 | 0.147", "1.85 | 5.59 | (2.459) | 0.611", "2.27 | 6.86 | (3.319) | 1.413", "2.69 | 8.16 | – | 2.616"]}, "host_crystal": {"primitive_cell_Å": ["5.1136 0.0000 -0.0068", "0.0000 5.1816 0.0000", "-0.8647 0.0000 5.2237"], "supercell_matrix": [[-1, 2, -1], [1, 2, 1], [2, -1, -1]], "nearest_image_Å": 12.4, "means_over_directions_in_r²SCAN": {"optical_permittivity": 4.55, "static_permittivity": 17.6, "mean_longitudinal_optical_phonon_meV": 83}, "masses_of_one_band_and_valley_in_HSE06": {"electron": {"density_of_states": 1.6, "harmonic_mean": 1.3}, "hole": {"density_of_states": 3.1, "harmonic_mean": 2.7}}}, "notes_on_the_results": {"notes_with_values_in_HSE06_unless_they_name_another_method": ["La_Hf–N_O(-1) is never the lowest charge if another defect of the same atoms counts at 0 (a negative U), by at least 0.09 eV: 0 and -2 are equal at 2.31 eV from the valence band's edge, though their lowest states and its own aren't all on one kind of site.", "This La_Hf–N_O(-2) lies 0.05 eV above the lowest that was found at that charge. The level between the two charges' lowest states is at 2.23 eV from the valence band's edge.", "In the search for starts this pair at -2 lay above its separated parts at every Fermi level, so there it isn't bound, and would last only while they can't move.", "When the lowest La_Hf–N_O(-2) was given a hole, it relaxed to a state 0.31 eV above the lowest La_Hf–N_O(-1)."]}, "run_times": ["HSE06 relaxation and search for lower electronic states in our DFT code, 4 runs (144 atoms): 30 to 39 s each on one H100.", "HSE06 in our DFT code: both charges' relaxations, the points of both curves, and the searches for lower electronic states (144 atoms): 259 s on one H100.", "HSE06 relaxation of the perfect supercell, and band edges in the primitive cell, in our DFT code (144 atoms): 19 s on one H200.", "HSE06 electron–phonon couplings with the band edges in our DFT code (144 atoms): 217 s on one H100.", "DD-r²SCAN in our DFT code: both charges' relaxations, the points of both curves, and the searches for lower electronic states (144 atoms): 332 s on one H100.", "DD-r²SCAN relaxation of the perfect supercell, and band edges in the primitive cell, in our DFT code (144 atoms): 17 s on one H200.", "HISS in our DFT code: both charges' relaxations, the points of both curves, and the searches for lower electronic states (144 atoms): 296 s on one H100.", "HISS relaxation of the perfect supercell, and band edges in the primitive cell, in our DFT code (144 atoms): 49 s on one H200.", "r²SCAN in our DFT code: both charges' relaxations, the points of both curves, and the searches for lower electronic states (144 atoms): 1,028 s on 32 vCPUs (Intel Xeon 6975P-C).", "r²SCAN relaxation of the perfect supercell, and band edges in the primitive cell, in our DFT code (144 atoms): 20 s on 32 vCPUs (AMD EPYC)."]}